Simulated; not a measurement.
{"formula": "La4Cu6MnS10", "space_group": "P-1", "property": "relaxed structure and ground state", "method": {"name": "PBEsol", "program": "VASP 6.6.1", "in_general": "The crystal is relaxed with density functional theory in VASP, a plane-wave PAW code, using PBEsol, a GGA functional, with spin. DFT starts from a learned potential's guess (PET-MAD or PET-OMat) where that lies near the starting structure, and from the starting structure too where the guess goes far. A few collinear magnetic orders are tried wherever a moment survives, and the relaxation keeps the starting symmetry unless such an order lowers it. All this is at 0 K, for perfectly ordered crystals, without zero-point energy, spin–orbit coupling, a Hubbard U or long-range dispersion forces. VASP gives the energies, forces and stresses, and our own optimiser moves the atoms and the cell, with the stress corrected for the finite cutoff."}, "values": {"volume_Å3_per_atom": 18.52, "density_g_per_cm3": 5.6, "formation_energy_eV_per_atom": -1.23, "band_gap_eV": 1.15, "least_direct_gap_eV": 1.2, "magnetic_order": "antiferromagnetic", "net_spin_moment_μB_per_formula_unit": 0.0, "largest_atomic_spin_moment_μB": 4.07}, "structure": {"cell": {"a": 6.48, "b": 7.221, "c": 8.703, "alpha": 83.3, "beta": 74.2, "gamma": 89.8}, "sites": [["La", "2i", 0.224, 0.4259, 0.6744], ["La", "2i", 0.4419, 0.0891, 0.2529], ["Cu", "2i", 0.0529, 0.8342, 0.5468], ["Cu", "2i", 0.1708, 0.4055, 0.0739], ["Cu", "2i", 0.2698, 0.7119, 0.1537], ["Mn", "1a", 0, 0, 0], ["S", "2i", 0.0224, 0.9195, 0.2829], ["S", "2i", 0.1855, 0.4118, 0.3327], ["S", "2i", 0.1771, 0.6936, 0.9173], ["S", "2i", 0.3737, 0.2041, 0.9273], ["S", "2i", 0.4093, 0.7711, 0.4987]], "relaxed_in": "PBEsol", "starting_structure": "a measured one from the Crystallography Open Database", "before_relaxation": {"space_group": "P-1", "cell": {"a": 6.608, "b": 7.325, "c": 8.784, "alpha": 83.46, "beta": 74.4, "gamma": 90}, "sites": [["La", "2i", 0.2226, 0.4264, 0.6741], ["La", "2i", 0.4391, 0.0902, 0.2543], ["Cu", "2i", 0.0617, 0.8378, 0.5549], ["Cu", "2i", 0.1653, 0.4006, 0.0739], ["Cu", "2i", 0.2822, 0.6996, 0.1607], ["Mn", "1a", 0, 0, 0], ["S", "2i", 0.028, 0.9134, 0.2838], ["S", "2i", 0.182, 0.4085, 0.3344], ["S", "2i", 0.1878, 0.6903, 0.9166], ["S", "2i", 0.3669, 0.199, 0.9267], ["S", "2i", 0.4161, 0.7692, 0.4976]]}}, "measured": ["Measured at an unlisted temperature: a = 6.608 Å, b = 7.325 Å, c = 8.784 Å, α = 83.46°, β = 74.40° and γ = 90.00° (Ijjaali et al., Journal of Solid State Chemistry 172, 127, 2003; COD 1531571). The relaxed volume is 4.3% smaller. In the measured cell, the relaxed fractional coordinates put every atom within 0.15 Å of its measured place."], "notes_on_the_results": {"notes": ["Relaxed La₄Cu₆MnS₁₀: space group P-1, 21 atoms in the primitive cell, 18.52 Å³ per atom, 5.60 g/cm³", "Neighbours: La1 has 7 S at 2.85 to 3.06 Å and 4 Cu at 3.22 to 3.38 Å [1 more S at 3.79 Å]. La2 has 7 S at 2.85 to 3.01 Å and 4 Cu at 3.24 to 3.42 Å [1 more S at 4.02 Å]. Cu1 has 4 S at 2.29 to 2.41 Å, 1 Cu at 2.59 Å and 3 La (1 at 3.29, 1 at 3.32 and 1 at 3.42 Å) [CuS₄ tetrahedron, angles 102 to 116°]. Cu2 has 4 S at 2.23 to 2.35 Å, 1 Cu at 2.53 Å, 3 La (1 at 3.22, 1 at 3.37 and 1 at 3.38 Å) and 1 Mn at 3.33 Å [CuS₄ tetrahedron, angles 98 to 118°; 1 more Cu at 3.09 Å]. Cu3 has 4 S at 2.29 to 2.49 Å, 1 Cu at 2.53 Å, 1 Mn at 3.13 Å and 2 La at 3.24 and 3.25 Å [CuS₄ tetrahedron, angles 103 to 119°]. Mn has 6 S (2 at 2.51, 2 at 2.58 and 2 at 2.72 Å) [MnS₆ octahedron, angles 85 to 95°]. S1 has 3 Cu (1 at 2.34, 1 at 2.37 and 1 at 2.41 Å), 1 Mn at 2.51 Å and 2 La at 2.90 and 2.92 Å. S2 has 3 Cu (1 at 2.29, 1 at 2.31 and 1 at 2.49 Å) and 3 La (1 at 2.90, 1 at 2.91 and 1 at 3.06 Å). S3 has 3 Cu (1 at 2.31, 1 at 2.34 and 1 at 2.35 Å), 1 Mn at 2.58 Å and 2 La at 2.87 and 2.98 Å. S4 has 2 Cu at 2.23 and 2.29 Å (113° apart), 1 Mn at 2.72 Å and 3 La (1 at 2.85, 1 at 2.95 and 1 at 3.01 Å). S5 has 1 Cu at 2.29 Å and 4 La at 2.85 to 2.92 Å. The shortest La–Mn distance is 3.78 Å.", "Formation energy: −1.230 eV per atom, from double hcp La (space group P6_3/mmc), fcc Cu (space group Fm-3m), α-Mn (space group I-43m, taken as ferrimagnetic, unlike the real metal) and orthorhombic S₈ (space group Fddd).", "Magnetism: antiferromagnetic, with no net moment. Spins are opposed in all of the Mn–Mn pairs at 6.48 Å and in all at 7.22 Å. The spins form alternating (111) layers, 4.6 Å apart. The moments within atomic spheres, whose radii are about 0.4 of each atom's shortest bond and so grow with it, are Mn ±4.07 μB. With these spins parallel, the net moment is 5.00 μB per formula unit, which counts the spin outside the spheres too.", "This is the lowest state found from eight collinear starts. On the structure relaxed from parallel spins, rougher runs with fewer k-points give the states these energies in meV per Mn, by the share of Mn–Mn pairs that are opposed: this order (all at 6.48 Å, all at 7.22 Å and all at 8.70 Å), −10.5; none at 6.48 Å, all at 7.22 Å and all at 8.70 Å, −9.3; all at 6.48 Å, none at 7.22 Å and all at 8.70 Å, −8.1; none at 6.48 Å, none at 7.22 Å and all at 8.70 Å, −7.8; parallel, 0. With the full k-points, and relaxed only where that promised a gain, this state lies 11.5 meV per Mn below parallel spins. Relaxing this order promised next to no gain, so its structure is the one to which the parallel start relaxed. The list leaves out further states, from −7.6 up.", "Band gap (PBEsol): 1.15 eV, indirect. The least direct gap is 1.20 eV. That is in the zone of the magnetic cell, which is twice as large as the crystal's primitive cell and folds its bands."]}, "run_times": {"this_calculation": ["The learned potential PET-OMat, first guess at the structure, which DFT may not use (21 atoms): 13 s on 4 vCPUs (AMD EPYC).", "VASP, PBEsol single point, 19 runs (spin-polarised): from 2.4 min (21 atoms, 30 k-points, light settings) to 49 min (42 atoms, 32 k-points) on 32 vCPUs, summing to 3.4 h.", "The learned potential PET-OMat, finite-difference Hessian to precondition DFT's relaxation, 2 runs: 14 s (42 atoms) and 16 s (21 atoms) on 4 vCPUs (Intel Xeon).", "VASP, PBEsol relaxation, 2 runs (spin-polarised): 11 min (21 atoms, 30 k-points, 4 steps) and 20 min (42 atoms, 8 k-points, 3 steps) on 32 vCPUs.", "VASP, PBEsol single point with band energies (42 atoms, 32 k-points, bands at 189 k-points, spin-polarised): 6.2 h on 32 vCPUs (AMD EPYC).", "Together these used 323 vCPU-hours."]}}